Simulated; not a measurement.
{"formula": "SnAs4Se7", "space_group": "P-3m1", "property": "orbital make-up of the electronic states", "method": {"name": "r²SCAN+rVV10, with Löwdin's projections of the states", "program": "our DFT code", "known_error": "In our tests on 61 crystals, our DFT code and VASP agreed within 0.05 eV on a centre and 1 point on a share nine times in ten, but another choice of orbitals often changes a share by 10 to 60% of itself, and typically moves a centre by 0.1 eV, or by 0.3 for an early metal's d and 0.7 for a metal's p."}, "notes": ["Our DFT code projects the states on free atoms' orbitals, made orthogonal by Löwdin's method, and our own script averages over energy, so counts and shares are approximate.", "A shell's centre is the mean energy of the middle 80% of its filled states, over all its element's atoms, and its marks are the means around their 10% and 90% points. Its count includes its share of the bonds, so a formally empty shell has one too.", "Energies are from the valence-band top, and states are counted down to −17 eV. A shell may have gaps between its marks, so its centre is a mean and needn't be a level. Weight in a distant band can pull a mark far out, and the centre too.", "The shares of the highest filled and the lowest empty state are means over any states that are degenerate with them. Those within 0.3 eV can differ, since a flatter band nearby can outweigh that state.", "The rest of the states lies in shells that aren't named, such as most elements' outer s, or in no orbital, as between the atoms.", "These states are calculated without spin–orbit coupling, which would split Se 4p and Sn 5p."], "caution": "The crystal's structure or ground state is in some doubt; see the notes after the results.", "values": {"filled_shells": {"Sn 5s": {"electrons_per_atom": 1.8, "centre_eV": -5.85, "lower_mark_eV": -9.5, "upper_mark_eV": -0.4}, "Sn 5p": {"electrons_per_atom": 1.8, "centre_eV": null, "lower_mark_eV": null, "upper_mark_eV": -1.8}, "As 4s": {"electrons_per_atom": 1.9, "centre_eV": -10.54, "lower_mark_eV": -14.7, "upper_mark_eV": -2.2}, "As 4p": {"electrons_per_atom": 2.7, "centre_eV": null, "lower_mark_eV": null, "upper_mark_eV": -2.4}, "Se 4p": {"electrons_per_atom": 4.3, "centre_eV": -3.15, "lower_mark_eV": -6.9, "upper_mark_eV": -0.9}}, "shares_within_0.3_eV_of_the_valence_band_top_percent": {"Se 4p": 65, "Sn 5s": 15, "As 4p": 9, "As 4s": 6, "the rest": 5}, "shares_within_0.3_eV_of_the_conduction_band_bottom_percent": {"As 4p": 57, "Se 4p": 25, "As 4s": 2, "Sn 5p": 1, "the rest": 14}, "shares_of_the_highest_filled_state_percent": {"Se 4p": 56, "As 4p": 16, "Sn 5s": 15, "As 4s": 6, "Sn 5p": 1, "the rest": 7}, "shares_of_the_lowest_empty_state_percent": {"As 4p": 58, "Se 4p": 16, "As 4s": 3, "Sn 5p": 2, "the rest": 21}}, "structure": {"cell": {"a": 3.837, "c": 22.207}, "sites": [["Sn", "1a", 0, 0, 0], ["As", "2d", "1/3", "2/3", 0.1644], ["As", "2d", "1/3", "2/3", 0.4222], ["Se", "1b", 0, 0, 0.5], ["Se", "2c", 0, 0, 0.2275], ["Se", "2d", "1/3", "2/3", 0.6422], ["Se", "2d", "1/3", "2/3", 0.9148]], "relaxed_in": "r²SCAN+rVV10", "starting_structure": "a calculated one from the Alexandria database"}, "ground_state": {"method": "r²SCAN+rVV10", "program": "our DFT code", "energy_above_hull_meV_per_atom": 66, "magnetic_order": "none"}, "notes_on_the_results": {"notes": ["Part of Sn 5p lies far down, among the s bands, which pull its lower mark down to −13.6 eV, and can pull its centre too, which comes out at −4.82 eV, so neither is given as a value.", "Part of As 4p lies far down, among the s bands, which pull its lower mark down to −11.2 eV, and can pull its centre too, which comes out at −4.68 eV, so neither is given as a value.", "The remaining notes are on the crystal's structure and ground state.", "In r²SCAN+rVV10, a gap as narrow as this crystal's is often half the real one, or less."]}, "run_times": {"this_property": ["Our DFT code, r²SCAN+rVV10 single point with density of states (12 atoms, 243 k-points, 867-point k-mesh for the density of states): 28 s on 16 vCPUs (AMD EPYC)."]}}